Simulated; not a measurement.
{"material": "amorphous GeO₂ on InAlAs₂", "family": "amorphous insulators on silicon, germanium and other cubic channels", "design": {"channel": "InAlAs2", "host": "Ge", "guest": "Ge", "share": 0.1, "nitrogen": 0}, "what": "one periodic stack of amorphous GeO₂ and InAlAs₂(001), with two interfaces", "formula": "Al24In24As40Ge52O116", "method": "A stack is periodic, with two abrupt interfaces on InAlAs₂(001), and has no native oxide, interlayer, hydrogen or fixed charge. Both of the channel's faces end in Al and In. The insulator has just enough extra anions to take the electrons of the faces' cut bonds. The channel is an unstrained, ordered cell of eight atoms, and not a random alloy. The insulator was melted and quenched between the faces by the learned potential PET-MAD, with every mass set to 25 u, under restraints that keep the channel whole, its back bonds free of anions, the anions apart and the film unpolarised. Then r²SCAN relaxed it for up to about eight steps at one k-point, with the channel's inner planes held, and lined up the two sides by the potentials at their atoms. The insulator's edges are medians over 6 cells of the glass alone, which PET-MAD quenched and r²SCAN relaxed. They are from PBE0 with 1/ε∞ of exact exchange, in one snapshot of PET-MAD's zero-point and 300 K vibrations. The channel's edges are HSE06's at r²SCAN's lattice, with the valence edge raised as spin–orbit coupling raises r²SCAN's. The code is our DFT code, but for the channel's lattice and spin–orbit shift and the glass's ε∞, which are VASP's.", "check_against_measurements": {"summary": "This method failed its check, against internal photoemission from one group on 12 channels and photoemission from seven groups on silicon. Between channels, a change in the insulator's conduction edge over the channel's valence edge was 0.68 eV off (root mean square), where 0.5 was allowed and predicting no change gives 0.70. A change of insulator was 0.69 eV off for electrons, against 0.64, and 0.87 for holes, against 0.92. Without silica, both were about twice as far off as predicting no change. Against internal photoemission, the conduction edges of insulators other than silica lay 0.5 eV too low on silicon, on average, and 0.5 eV too high on germanium. Barriers for holes were 0.7 eV too high on average, and Al₂O₃'s and HfO₂'s on silicon 0.9 to 2.3 eV too high. Nine of the alloy channels weren't compared, SiGe among them. The channel's gap, which the barrier for electrons subtracts, is unchecked, as are the density, the permittivity and the bonds.", "properties": {}}, "caveats": ["The potential feels no long-range field, and it sets where the ions near the interface end up, and so the interface's dipole. Melting eight pairs again in r²SCAN moved their mean barriers by up to 0.7 eV, and the standard errors leave that out.", "A stack has a gap if r²SCAN gives it over 0.3 eV at its one k-point. The others are averaged in, and the mean is unsound if they are the majority.", "By our own rule, a cell is partly crystallised if its cations' strongest Bragg peak is over half a perfect crystal's. Glassy ones have 0.15 to 0.4 of it, and some lie between.", "The hybrid's gaps of these glasses can miss those of real films by about 2 eV either way. Silica's is 9.9 eV against a measured 8.9 (Afanas'ev and Stesmans, 2000)."], "this_stack": {"electron_barrier_ev": 0.906, "hole_barrier_ev": 4.378, "r2scan_gap_at_one_k_point_ev": 0.061}, "mean_of_all_stacks": {"electron_barrier_ev": 0.67, "hole_barrier_ev": 4.614, "percent_with_a_gap": 50.0}, "partly_crystallised": false, "strongest_bragg_peak_of_the_cations": 0.242, "mean_atom_of_the_channel_faces": {"bonds_to_insulator_anions": 2.312, "bonds_to_insulator_cations": 0.0, "bonds_along_the_face": 0.0, "share_with_under_four_bonds": 0.062}, "largest_force_left_ev_angstrom": 0.181, "quench_ps": 13.8, "structure_from_learned_potential": {"lattice_angstrom": [[11.771, 0.0, 0.0], [0.0, 11.771, 0.0], [0.0, 0.0, 34.461]], "sites_fractional": [["Al", 0.9681, 0.9958, 0.4449], ["In", 0.2956, 0.2848, 0.4203], ["Al", 0.9685, 0.529, 0.4414], ["In", 0.2565, 0.7698, 0.414], ["Al", 0.4963, 0.9905, 0.443], ["In", 0.7636, 0.274, 0.4082], ["Al", 0.4933, 0.5344, 0.4452], ["In", 0.8117, 0.7661, 0.421], ["As", 0.1171, 0.3881, 0.3907], ["As", 0.4047, 0.1197, 0.3868], ["As", 0.1049, 0.8945, 0.3819], ["As", 0.3985, 0.6238, 0.3857], ["As", 0.6012, 0.3938, 0.3824], ["As", 0.9045, 0.1231, 0.3832], ["As", 0.624, 0.8716, 0.392], ["As", 0.906, 0.6182, 0.3758], ["Al", 0.0131, 0.2563, 0.3433], ["In", 0.2557, 0.0091, 0.3428], ["Al", 0.0099, 0.7588, 0.3394], ["In", 0.2519, 0.5013, 0.3434], ["Al", 0.5053, 0.2529, 0.3418], ["In", 0.7518, 0.0018, 0.3448], ["Al", 0.5112, 0.7528, 0.3441], ["In", 0.7492, 0.5033, 0.3407], ["As", 0.1142, 0.125, 0.2989], ["As", 0.3858, 0.375, 0.2989], ["As", 0.1142, 0.625, 0.2989], ["As", 0.3858, 0.875, 0.2989], ["As", 0.6142, 0.125, 0.2989], ["As", 0.8858, 0.375, 0.2989], ["As", 0.6142, 0.625, 0.2989], ["As", 0.8858, 0.875, 0.2989], ["Al", 0.0, 0.0, 0.2562], ["In", 0.25, 0.25, 0.2562], ["Al", 0.0, 0.5, 0.2562], ["In", 0.25, 0.75, 0.2562], ["Al", 0.5, 0.0, 0.2562], ["In", 0.75, 0.25, 0.2562], ["Al", 0.5, 0.5, 0.2562], ["In", 0.75, 0.75, 0.2562], ["As", 0.1142, 0.375, 0.2135], ["As", 0.3858, 0.125, 0.2135], ["As", 0.1142, 0.875, 0.2135], ["As", 0.3858, 0.625, 0.2135], ["As", 0.6142, 0.375, 0.2135], ["As", 0.8858, 0.125, 0.2135], ["As", 0.6142, 0.875, 0.2135], ["As", 0.8858, 0.625, 0.2135], ["Al", 0.0, 0.25, 0.1708], ["In", 0.25, 0.0, 0.1708], ["Al", 0.0, 0.75, 0.1708], ["In", 0.25, 0.5, 0.1708], ["Al", 0.5, 0.25, 0.1708], ["In", 0.75, 0.0, 0.1708], ["Al", 0.5, 0.75, 0.1708], ["In", 0.75, 0.5, 0.1708], ["As", 0.1142, 0.125, 0.1281], ["As", 0.3858, 0.375, 0.1281], ["As", 0.1142, 0.625, 0.1281], ["As", 0.3858, 0.875, 0.1281], ["As", 0.6142, 0.125, 0.1281], ["As", 0.8858, 0.375, 0.1281], ["As", 0.6142, 0.625, 0.1281], ["As", 0.8858, 0.875, 0.1281], ["Al", 0.0029, 0.0001, 0.0827], ["In", 0.2465, 0.2472, 0.0844], ["Al", 0.0033, 0.4992, 0.0857], ["In", 0.2494, 0.7466, 0.0819], ["Al", 0.5015, 0.9972, 0.0869], ["In", 0.7549, 0.2435, 0.086], ["Al", 0.499, 0.5045, 0.0865], ["In", 0.7555, 0.7456, 0.0844], ["As", 0.1115, 0.3719, 0.0423], ["As", 0.3824, 0.1141, 0.0464], ["As", 0.1064, 0.8695, 0.0401], ["As", 0.3982, 0.6258, 0.0407], ["As", 0.6154, 0.3754, 0.0481], ["As", 0.8847, 0.1292, 0.0381], ["As", 0.6158, 0.8763, 0.0449], ["As", 0.9101, 0.6371, 0.0444], ["Al", 0.9821, 0.275, 0.9938], ["In", 0.2768, 0.9633, 0.0024], ["Al", 0.9781, 0.8164, 0.9766], ["In", 0.2857, 0.4671, 0.0041], ["Al", 0.4893, 0.2545, 0.0083], ["In", 0.7287, 0.0132, 0.9993], ["Al", 0.5007, 0.7712, 0.9955], ["In", 0.7758, 0.4898, 0.0173], ["O", 0.1959, 0.7121, 0.7503], ["Ge", 0.7371, 0.7045, 0.9453], ["Ge", 0.3977, 0.0934, 0.5263], ["Ge", 0.2432, 0.73, 0.6201], ["O", 0.6946, 0.252, 0.5843], ["O", 0.7623, 0.2391, 0.4706], ["Ge", 0.7142, 0.1753, 0.7743], ["O", 0.0577, 0.4727, 0.6427], ["O", 0.0769, 0.6369, 0.4436], ["Ge", 0.6845, 0.1875, 0.8652], ["O", 0.9153, 0.5717, 0.5824], ["O", 0.7671, 0.6655, 0.5334], ["Ge", 0.4529, 0.8282, 0.8212], ["Ge", 0.8712, 0.3452, 0.4866], ["O", 0.2053, 0.0641, 0.9496], ["O", 0.3733, 0.8899, 0.4422], ["O", 0.8866, 0.832, 0.5767], ["Ge", 0.3294, 0.9473, 0.7534], ["O", 0.0224, 0.7189, 0.5241], ["O", 0.1484, 0.2447, 0.6198], ["O", 0.4841, 0.1895, 0.6791], ["O", 0.0184, 0.1994, 0.9531], ["O", 0.2023, 0.4021, 0.7074], ["O", 0.8279, 0.172, 0.8782], ["O", 0.5418, 0.6512, 0.5544], ["Ge", 0.9152, 0.0666, 0.8579], ["Ge", 0.3039, 0.1207, 0.9143], ["O", 0.4147, 0.533, 0.7127], ["Ge", 0.9159, 0.6978, 0.5574], ["Ge", 0.5628, 0.4307, 0.8112], ["O", 0.5978, 0.3994, 0.677], ["O", 0.3531, 0.412, 0.5252], ["O", 0.9941, 0.9631, 0.9708], ["O", 0.7323, 0.2128, 0.665], ["O", 0.6085, 0.0884, 0.4476], ["O", 0.0978, 0.1239, 0.5532], ["Ge", 0.9202, 0.7702, 0.681], ["O", 0.6125, 0.2271, 0.9071], ["O", 0.9485, 0.6729, 0.6452], ["O", 0.3904, 0.3397, 0.9889], ["O", 0.8314, 0.7986, 0.9674], ["O", 0.7077, 0.7239, 0.6134], ["O", 0.4343, 0.3917, 0.4508], ["O", 0.0669, 0.0774, 0.47], ["Ge", 0.1823, 0.7761, 0.7059], ["O", 0.0971, 0.2543, 0.7632], ["Ge", 0.3255, 0.4342, 0.7337], ["O", 0.2749, 0.496, 0.7764], ["Ge", 0.882, 0.475, 0.9339], ["Ge", 0.6737, 0.6349, 0.575], ["O", 0.1968, 0.8115, 0.4741], ["Ge", 0.7637, 0.5643, 0.8647], ["O", 0.165, 0.2922, 0.4933], ["O", 0.4172, 0.9637, 0.8394], ["O", 0.2478, 0.6944, 0.6698], ["Ge", 0.2837, 0.6127, 0.8568], ["O", 0.9421, 0.2463, 0.5155], ["Ge", 0.3391, 0.5611, 0.5181], ["O", 0.4327, 0.0702, 0.9322], ["O", 0.388, 0.85, 0.9819], ["O", 0.7972, 0.4423, 0.8941], ["O", 0.6308, 0.5649, 0.4624], ["O", 0.0283, 0.5462, 0.7665], ["O", 0.0757, 0.7267, 0.9571], ["O", 0.0025, 0.1333, 0.8235], ["O", 0.1787, 0.4971, 0.9597], ["O", 0.7149, 0.0503, 0.5263], ["O", 0.8699, 0.3874, 0.6163], ["O", 0.2847, 0.4486, 0.6261], ["O", 0.2418, 0.1661, 0.7029], ["O", 0.3535, 0.7775, 0.5265], ["Ge", 0.0508, 0.0622, 0.9399], ["Ge", 0.138, 0.2703, 0.7148], ["O", 0.7926, 0.5049, 0.7584], ["O", 0.5035, 0.0918, 0.5636], ["O", 0.891, 0.3836, 0.9751], ["Ge", 0.1248, 0.607, 0.9335], ["Ge", 0.6143, 0.3664, 0.5682], ["O", 0.0466, 0.8303, 0.6984], ["O", 0.3549, 0.5875, 0.5687], ["O", 0.6736, 0.0018, 0.9429], ["O", 0.6418, 0.5328, 0.8398], ["Ge", 0.7826, 0.8575, 0.6128], ["O", 0.3134, 0.2667, 0.9045], ["Ge", 0.9173, 0.5233, 0.6348], ["Ge", 0.1271, 0.4277, 0.5138], ["O", 0.9983, 0.5426, 0.9139], ["O", 0.2383, 0.0076, 0.7891], ["O", 0.6795, 0.0316, 0.7806], ["Ge", 0.9707, 0.2369, 0.7886], ["Ge", 0.36, 0.326, 0.8597], ["Ge", 0.7951, 0.2646, 0.6219], ["O", 0.7837, 0.565, 0.9604], ["O", 0.4229, 0.0589, 0.7429], ["O", 0.7843, 0.4392, 0.5137], ["O", 0.1957, 0.5573, 0.5052], ["O", 0.8486, 0.7132, 0.7212], ["O", 0.5806, 0.3443, 0.5191], ["Ge", 0.4545, 0.7711, 0.5634], ["O", 0.5895, 0.1693, 0.9848], ["Ge", 0.9063, 0.503, 0.7916], ["Ge", 0.3274, 0.8887, 0.4924], ["O", 0.6246, 0.0515, 0.8596], ["Ge", 0.6131, 0.2584, 0.6897], ["O", 0.2739, 0.0051, 0.52], ["O", 0.1584, 0.6363, 0.5943], ["Ge", 0.6854, 0.9593, 0.8255], ["Ge", 0.1537, 0.4886, 0.6057], ["Ge", 0.7787, 0.5826, 0.7147], ["Ge", 0.5763, 0.1113, 0.9375], ["Ge", 0.3077, 0.0641, 0.83], ["O", 0.4054, 0.8319, 0.7726], ["Ge", 0.7248, 0.0931, 0.478], ["O", 0.63, 0.2401, 0.7399], ["O", 0.9621, 0.8441, 0.4544], ["O", 0.5692, 0.8631, 0.5589], ["O", 0.999, 0.4564, 0.4893], ["O", 0.9042, 0.1633, 0.6164], ["O", 0.6049, 0.8336, 0.8239], ["O", 0.6841, 0.2533, 0.8184], ["Ge", 0.1633, 0.5947, 0.7786], ["Ge", 0.2124, 0.1687, 0.5817], ["Ge", 0.4107, 0.4916, 0.6043], ["O", 0.1456, 0.845, 0.6214], ["O", 0.8732, 0.401, 0.4379], ["Ge", 0.7499, 0.5664, 0.4907], ["O", 0.8565, 0.1867, 0.7609], ["Ge", 0.4463, 0.3307, 0.498], ["O", 0.4025, 0.7027, 0.8445], ["O", 0.6816, 0.4914, 0.5846], ["O", 0.1214, 0.4077, 0.564], ["Ge", 0.5349, 0.5311, 0.6831], ["O", 0.5026, 0.3567, 0.8539], ["O", 0.1692, 0.6431, 0.8261], ["O", 0.4853, 0.3692, 0.5934], ["O", 0.2301, 0.6573, 0.9013], ["O", 0.261, 0.9052, 0.71], ["O", 0.876, 0.5881, 0.8319], ["O", 0.4112, 0.1919, 0.4864], ["O", 0.015, 0.256, 0.6871], ["O", 0.8313, 0.5009, 0.6772], ["O", 0.4154, 0.611, 0.4797], ["O", 0.2386, 0.0542, 0.8748], ["O", 0.2708, 0.0507, 0.6094], ["Ge", 0.0601, 0.7481, 0.476], ["O", 0.4907, 0.5768, 0.6366], ["O", 0.9303, 0.3657, 0.81], ["O", 0.2955, 0.4622, 0.8583], ["Ge", 0.0716, 0.1768, 0.5065], ["O", 0.8277, 0.0067, 0.4589], ["O", 0.3361, 0.2114, 0.8255], ["Ge", 0.0263, 0.1888, 0.6423], ["O", 0.832, 0.9537, 0.8387], ["O", 0.0607, 0.0456, 0.6565], ["Ge", 0.3853, 0.181, 0.7169], ["O", 0.6348, 0.6169, 0.7061], ["O", 0.8576, 0.6282, 0.4634], ["O", 0.7066, 0.982, 0.6032], ["O", 0.7501, 0.6866, 0.8948], ["O", 0.0085, 0.0194, 0.8936], ["Ge", 0.1713, 0.9796, 0.6354], ["O", 0.4682, 0.9773, 0.4956], ["O", 0.3765, 0.7875, 0.6071], ["O", 0.3954, 0.3065, 0.7446], ["O", 0.8384, 0.8783, 0.659], ["O", 0.6022, 0.7145, 0.9645], ["Ge", 0.6207, 0.0025, 0.5615], ["O", 0.3261, 0.2071, 0.5546]]}, "structure_after_r2scan": {"lattice_angstrom": [[11.771, 0.0, 0.0], [0.0, 11.771, 0.0], [0.0, 0.0, 34.461]], "sites_fractional": [["Al", 0.9551, 0.9882, 0.4461], ["In", 0.282, 0.2719, 0.42], ["Al", 0.9541, 0.5186, 0.4427], ["In", 0.2465, 0.7616, 0.4151], ["Al", 0.4785, 0.9862, 0.4446], ["In", 0.7526, 0.264, 0.4103], ["Al", 0.4774, 0.5271, 0.445], ["In", 0.8007, 0.7603, 0.4225], ["As", 0.1096, 0.3823, 0.3907], ["As", 0.3961, 0.1132, 0.3861], ["As", 0.0977, 0.8897, 0.3828], ["As", 0.3914, 0.6212, 0.3855], ["As", 0.596, 0.3875, 0.3835], ["As", 0.8979, 0.119, 0.3841], ["As", 0.618, 0.8666, 0.3922], ["As", 0.8967, 0.6137, 0.3763], ["Al", 0.0064, 0.2518, 0.3433], ["In", 0.2485, 0.0016, 0.3427], ["Al", 0.0038, 0.7541, 0.34], ["In", 0.2467, 0.4969, 0.3437], ["Al", 0.5007, 0.249, 0.3421], ["In", 0.7473, 0.9974, 0.345], ["Al", 0.5069, 0.75, 0.3439], ["In", 0.7426, 0.4968, 0.341], ["As", 0.1142, 0.125, 0.2989], ["As", 0.3858, 0.375, 0.2989], ["As", 0.1142, 0.625, 0.2989], ["As", 0.3858, 0.875, 0.2989], ["As", 0.6142, 0.125, 0.2989], ["As", 0.8858, 0.375, 0.2989], ["As", 0.6142, 0.625, 0.2989], ["As", 0.8858, 0.875, 0.2989], ["Al", 0.0, 0.0, 0.2562], ["In", 0.25, 0.25, 0.2562], ["Al", 0.0, 0.5, 0.2562], ["In", 0.25, 0.75, 0.2562], ["Al", 0.5, 0.0, 0.2562], ["In", 0.75, 0.25, 0.2562], ["Al", 0.5, 0.5, 0.2562], ["In", 0.75, 0.75, 0.2562], ["As", 0.1142, 0.375, 0.2135], ["As", 0.3858, 0.125, 0.2135], ["As", 0.1142, 0.875, 0.2135], ["As", 0.3858, 0.625, 0.2135], ["As", 0.6142, 0.375, 0.2135], ["As", 0.8858, 0.125, 0.2135], ["As", 0.6142, 0.875, 0.2135], ["As", 0.8858, 0.625, 0.2135], ["Al", 0.0, 0.25, 0.1708], ["In", 0.25, 0.0, 0.1708], ["Al", 0.0, 0.75, 0.1708], ["In", 0.25, 0.5, 0.1708], ["Al", 0.5, 0.25, 0.1708], ["In", 0.75, 0.0, 0.1708], ["Al", 0.5, 0.75, 0.1708], ["In", 0.75, 0.5, 0.1708], ["As", 0.1142, 0.125, 0.1281], ["As", 0.3858, 0.375, 0.1281], ["As", 0.1142, 0.625, 0.1281], ["As", 0.3858, 0.875, 0.1281], ["As", 0.6142, 0.125, 0.1281], ["As", 0.8858, 0.375, 0.1281], ["As", 0.6142, 0.625, 0.1281], ["As", 0.8858, 0.875, 0.1281], ["Al", 0.9985, 0.0034, 0.0817], ["In", 0.2435, 0.2496, 0.0853], ["Al", 0.0018, 0.5003, 0.0855], ["In", 0.2458, 0.7494, 0.082], ["Al", 0.4992, 0.0006, 0.0858], ["In", 0.751, 0.2463, 0.0849], ["Al", 0.4977, 0.5063, 0.086], ["In", 0.7534, 0.7477, 0.0847], ["As", 0.1072, 0.3707, 0.0418], ["As", 0.3766, 0.119, 0.0453], ["As", 0.0993, 0.8691, 0.0376], ["As", 0.3942, 0.6292, 0.0407], ["As", 0.6101, 0.377, 0.0456], ["As", 0.8775, 0.1299, 0.0356], ["As", 0.6149, 0.8784, 0.0438], ["As", 0.9104, 0.6425, 0.0441], ["Al", 0.9754, 0.2795, 0.9932], ["In", 0.271, 0.9681, 0.0013], ["Al", 0.9698, 0.8297, 0.9738], ["In", 0.2792, 0.4702, 0.0048], ["Al", 0.4786, 0.2606, 0.0055], ["In", 0.7333, 0.9993, 0.9937], ["Al", 0.4944, 0.7746, 0.9963], ["In", 0.7724, 0.4963, 0.0174], ["O", 0.1733, 0.7255, 0.7536], ["Ge", 0.7292, 0.7135, 0.9456], ["Ge", 0.3773, 0.0893, 0.5282], ["Ge", 0.2139, 0.7294, 0.6247], ["O", 0.6829, 0.2516, 0.5802], ["O", 0.7508, 0.2256, 0.4725], ["Ge", 0.6896, 0.186, 0.7709], ["O", 0.0337, 0.4696, 0.6443], ["O", 0.0622, 0.6265, 0.4448], ["Ge", 0.6478, 0.206, 0.8622], ["O", 0.8897, 0.5742, 0.585], ["O", 0.7502, 0.6602, 0.5328], ["Ge", 0.4276, 0.8368, 0.815], ["Ge", 0.8583, 0.3344, 0.4888], ["O", 0.1903, 0.0663, 0.9458], ["O", 0.3593, 0.8836, 0.4433], ["O", 0.8669, 0.831, 0.5752], ["Ge", 0.3027, 0.9586, 0.7486], ["O", 0.0042, 0.7087, 0.5247], ["O", 0.121, 0.2325, 0.621], ["O", 0.4484, 0.2106, 0.6742], ["O", 0.0114, 0.2126, 0.9504], ["O", 0.1726, 0.4047, 0.7057], ["O", 0.7935, 0.1881, 0.874], ["O", 0.5282, 0.6651, 0.5517], ["Ge", 0.8818, 0.0791, 0.8577], ["Ge", 0.2892, 0.1204, 0.9111], ["O", 0.3848, 0.5334, 0.7115], ["Ge", 0.8953, 0.6954, 0.5574], ["Ge", 0.5523, 0.4328, 0.8112], ["O", 0.5809, 0.4075, 0.6779], ["O", 0.3296, 0.4048, 0.5252], ["O", 0.9782, 0.9768, 0.969], ["O", 0.6975, 0.2113, 0.661], ["O", 0.591, 0.0828, 0.4487], ["O", 0.0785, 0.1013, 0.5574], ["Ge", 0.8914, 0.7707, 0.6818], ["O", 0.5906, 0.2337, 0.9078], ["O", 0.9364, 0.6712, 0.6489], ["O", 0.3801, 0.3445, 0.9844], ["O", 0.8193, 0.8161, 0.9669], ["O", 0.6898, 0.725, 0.6125], ["O", 0.417, 0.3842, 0.4502], ["O", 0.0473, 0.0695, 0.4738], ["Ge", 0.1465, 0.7686, 0.7069], ["O", 0.0697, 0.2614, 0.7626], ["Ge", 0.2933, 0.4381, 0.7328], ["O", 0.2433, 0.5028, 0.7747], ["Ge", 0.8813, 0.4839, 0.9342], ["Ge", 0.6538, 0.6353, 0.5744], ["O", 0.1819, 0.8034, 0.4745], ["Ge", 0.7479, 0.5695, 0.8668], ["O", 0.1459, 0.2801, 0.4984], ["O", 0.3905, 0.9729, 0.8314], ["O", 0.2186, 0.6829, 0.6742], ["Ge", 0.2717, 0.6148, 0.8551], ["O", 0.9244, 0.2364, 0.5196], ["Ge", 0.3201, 0.5561, 0.5183], ["O", 0.4184, 0.0667, 0.927], ["O", 0.3838, 0.8553, 0.9811], ["O", 0.792, 0.4511, 0.8952], ["O", 0.613, 0.5596, 0.4638], ["O", 0.9999, 0.564, 0.7656], ["O", 0.0577, 0.7504, 0.9456], ["O", 0.9661, 0.1378, 0.8204], ["O", 0.1584, 0.5324, 0.9686], ["O", 0.6991, 0.0164, 0.5237], ["O", 0.8437, 0.3887, 0.6174], ["O", 0.2636, 0.4388, 0.6256], ["O", 0.2107, 0.1692, 0.7018], ["O", 0.3328, 0.7687, 0.5275], ["Ge", 0.0357, 0.0738, 0.9375], ["Ge", 0.1061, 0.2742, 0.714], ["O", 0.766, 0.5091, 0.7581], ["O", 0.5, 0.1089, 0.5584], ["O", 0.8867, 0.392, 0.9752], ["Ge", 0.1157, 0.6209, 0.9328], ["Ge", 0.5947, 0.3626, 0.5667], ["O", 0.0122, 0.8265, 0.7052], ["O", 0.3463, 0.5819, 0.5684], ["O", 0.662, 0.0044, 0.9385], ["O", 0.624, 0.5266, 0.8445], ["Ge", 0.7639, 0.8594, 0.6113], ["O", 0.2993, 0.2674, 0.9011], ["Ge", 0.8948, 0.5237, 0.6362], ["Ge", 0.1104, 0.4181, 0.5167], ["O", 0.9988, 0.5434, 0.9118], ["O", 0.2118, 0.0224, 0.783], ["O", 0.6631, 0.0417, 0.7781], ["Ge", 0.9409, 0.2467, 0.7873], ["Ge", 0.3484, 0.3253, 0.8571], ["Ge", 0.7741, 0.2626, 0.6205], ["O", 0.7905, 0.5805, 0.9607], ["O", 0.3983, 0.0616, 0.7334], ["O", 0.7673, 0.4294, 0.5141], ["O", 0.1753, 0.5504, 0.508], ["O", 0.8105, 0.7197, 0.7206], ["O", 0.5586, 0.3465, 0.5177], ["Ge", 0.4268, 0.7664, 0.5669], ["O", 0.5718, 0.1668, 0.9832], ["Ge", 0.8803, 0.5131, 0.791], ["Ge", 0.3112, 0.8815, 0.4938], ["O", 0.5868, 0.0709, 0.8539], ["Ge", 0.5838, 0.2636, 0.6866], ["O", 0.2564, 0.9963, 0.5216], ["O", 0.1412, 0.6325, 0.5963], ["Ge", 0.6564, 0.9732, 0.8238], ["Ge", 0.1312, 0.4843, 0.6077], ["Ge", 0.7465, 0.5866, 0.7148], ["Ge", 0.561, 0.1117, 0.9363], ["Ge", 0.2805, 0.0737, 0.8256], ["O", 0.3791, 0.8416, 0.7656], ["Ge", 0.7101, 0.0794, 0.478], ["O", 0.5956, 0.2362, 0.7364], ["O", 0.9494, 0.8352, 0.4552], ["O", 0.5234, 0.877, 0.5688], ["O", 0.9843, 0.4445, 0.4904], ["O", 0.8792, 0.1572, 0.6175], ["O", 0.5781, 0.846, 0.819], ["O", 0.6643, 0.2691, 0.814], ["Ge", 0.1357, 0.6037, 0.7801], ["Ge", 0.1915, 0.1415, 0.5882], ["Ge", 0.39, 0.4822, 0.6043], ["O", 0.1262, 0.8477, 0.633], ["O", 0.861, 0.389, 0.4393], ["Ge", 0.7337, 0.557, 0.4912], ["O", 0.829, 0.21, 0.7561], ["Ge", 0.4242, 0.3258, 0.4976], ["O", 0.3793, 0.71, 0.8369], ["O", 0.6545, 0.4915, 0.5828], ["O", 0.092, 0.4065, 0.5666], ["Ge", 0.5069, 0.5335, 0.6832], ["O", 0.4944, 0.3391, 0.8507], ["O", 0.1464, 0.6401, 0.8285], ["O", 0.468, 0.3612, 0.5938], ["O", 0.2321, 0.6518, 0.9016], ["O", 0.2228, 0.9125, 0.7041], ["O", 0.8496, 0.5996, 0.8306], ["O", 0.3823, 0.1877, 0.4878], ["O", 0.9842, 0.2579, 0.6864], ["O", 0.8011, 0.5079, 0.6768], ["O", 0.3932, 0.6015, 0.4786], ["O", 0.2174, 0.0599, 0.871], ["O", 0.2515, 0.0413, 0.6223], ["Ge", 0.0466, 0.7381, 0.477], ["O", 0.4659, 0.573, 0.6361], ["O", 0.9099, 0.3774, 0.8093], ["O", 0.3023, 0.4677, 0.8525], ["Ge", 0.0537, 0.1641, 0.512], ["O", 0.8105, 0.9951, 0.4559], ["O", 0.3115, 0.2197, 0.8211], ["Ge", 0.0009, 0.1768, 0.6444], ["O", 0.7985, 0.9631, 0.8406], ["O", 0.0348, 0.0406, 0.6632], ["Ge", 0.3557, 0.1912, 0.7131], ["O", 0.6028, 0.622, 0.7067], ["O", 0.8414, 0.6166, 0.4634], ["O", 0.6908, 0.9845, 0.6016], ["O", 0.7353, 0.695, 0.8948], ["O", 0.9813, 0.0353, 0.8919], ["Ge", 0.1626, 0.9752, 0.6554], ["O", 0.4501, 0.9721, 0.4971], ["O", 0.3478, 0.7789, 0.6103], ["O", 0.3632, 0.3102, 0.7437], ["O", 0.8184, 0.8795, 0.6577], ["O", 0.595, 0.7149, 0.9651], ["Ge", 0.6003, 0.0012, 0.561], ["O", 0.302, 0.1877, 0.5606]]}, "definitions": "The barrier for holes is the channel's valence edge less the insulator's, and that for electrons is the insulator's conduction edge less the channel's. By our own rule, the glass's valence edge passes over one filled level for every 20 anions, which in oxides usually puts it 0.2 to 0.7 eV under the highest, and with nitrogen can put it further. Its conduction edge passes over up to as many empty levels that are spread over fewer than ten atoms.", "run_times": ["r²SCAN and HSE06 on the channel's crystal in our DFT code (8 atoms): 322 s on 16 vCPUs (Intel Xeon).", "melt, quench and vibrations of the glass with PET-MAD, 6 runs (114 atoms): 2,234 to 2,953 s each on 4 vCPUs (AMD EPYC).", "r²SCAN relaxation of the glass in our DFT code, 6 runs (114 atoms): 148 to 634 s each on 16 vCPUs (AMD EPYC, Intel Xeon).", "levels of the glass in our DFT code, once with HSE06 and twice with dielectric-dependent PBE0, 6 runs (114 atoms): 408 to 4,064 s each on 16 vCPUs (AMD EPYC, Intel Xeon).", "melt and quench of the insulator on the channel with PET-MAD, 10 runs (256 atoms): 1,246 to 1,752 s each on 16 vCPUs (AMD EPYC, Intel Xeon).", "r²SCAN relaxation of the stack in our DFT code, 10 runs (256 atoms): 335 to 808 s each on 16 vCPUs (AMD EPYC, Intel Xeon)."]}